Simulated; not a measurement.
{"formula": "KInS2", "space_group": "C2/c", "property": "relaxed structure and ground state", "method": {"name": "vdW-DF3-opt2", "program": "VASP 6.6.1", "in_general": "The crystal is relaxed with density functional theory in VASP, a plane-wave PAW code, using vdW-DF3-opt2, a nonlocal van der Waals functional, with spin. DFT starts from a learned potential's guess (PET-MAD or PET-OMat) where that lies near the starting structure, and from the starting structure too where the guess goes far. A few collinear magnetic orders are tried wherever a moment survives, and the relaxation keeps the starting symmetry unless such an order lowers it. All this is at 0 K, for perfectly ordered crystals, without zero-point energy, spin–orbit coupling or a Hubbard U. VASP gives the energies, forces and stresses, and our own optimiser moves the atoms and the cell, with the stress corrected for the finite cutoff."}, "structure": {"cell": {"a": 11.003, "b": 11.003, "c": 14.964, "beta": 100.74}, "sites": [["K", "8f", 0.0344, 0.1886, 0.3825], ["K", "8f", 0.217, 0.4391, 0.1207], ["In", "8f", 0.0999, 0.1876, 0.6535], ["In", "8f", 0.1487, 0.4361, 0.8467], ["S", "4e", 0, 0.4265, 0.25], ["S", "4e", 0, 0.9499, 0.25], ["S", "8f", 0.0499, 0.3127, 0.9506], ["S", "8f", 0.2004, 0.0627, 0.5506], ["S", "8f", 0.2381, 0.1885, 0.2494]], "relaxed_in": "vdW-DF3-opt2", "starting_structure": "a measured one from the Crystallography Open Database", "before_relaxation": {"space_group": "C2/c", "cell": {"a": 11.003, "b": 10.995, "c": 15.021, "beta": 100.6}, "sites": [["K", "8f", 0.0342, 0.1874, 0.384], ["K", "8f", 0.2168, 0.4382, 0.1165], ["In", "8f", 0.1004, 0.1885, 0.6552], ["In", "8f", 0.1478, 0.4361, 0.8448], ["S", "4e", 0, 0.4284, 0.25], ["S", "4e", 0, 0.9487, 0.25], ["S", "8f", 0.0485, 0.3129, 0.9464], ["S", "8f", 0.2017, 0.0643, 0.5557], ["S", "8f", 0.2403, 0.1879, 0.2494]]}}, "values": {"volume_Å3_per_atom": 27.81, "density_g_per_cm3": 3.25, "formation_energy_eV_per_atom": -1.0, "band_gap_eV": 2.02, "least_direct_gap_eV": 2.02, "magnetic_order": "none"}, "measured": ["Measured at an unlisted temperature: a = 11.003 Å, b = 10.995 Å, c = 15.021 Å and β = 100.60° (Eisenmann and Hofmann, Zeitschrift für Kristallographie 195, 318, 1991; COD 8104474). The relaxed volume is 0.3% smaller. In the measured cell, the relaxed fractional coordinates put every atom within 0.08 Å of its measured place."], "notes_on_the_results": {"notes": ["Relaxed KInS₂: space group C2/c, 32 atoms in the primitive cell, 27.81 Å³ per atom, 3.25 g/cm³", "Neighbours: K1 has 6 S at 3.13 to 3.27 Å [distorted KS₆ trigonal prism]. K2 has 6 S at 3.17 to 3.35 Å [distorted KS₆ trigonal prism; 2 more S at 4.01 to 4.05 Å]. In1 and In2 have 4 S at 2.46 to 2.49 Å [InS₄ tetrahedron, angles 104 to 113°]. S1, S2 and S5 have 2 In at 2.48 to 2.49 Å (105° apart) and 4 K at 3.26 to 3.35 Å. S3 and S4 have 2 In at 2.46 to 2.47 Å (103 to 105° apart) and 2 K at 3.13 to 3.18 Å. The shortest K–In distance is 3.85 Å, In–In 3.87 Å and K–K 3.88 Å.", "Formation energy: −1.000 eV per atom, from bcc K (space group Im-3m), tetragonal In (space group I4/mmm) and orthorhombic S₈ (space group Fddd).", "Magnetism: no moments survive from a start with parallel spins.", "Band gap (vdW-DF3-opt2): 2.02 eV, direct, at Γ. The valence bands are as high at a point near k = (0.12, 0.13, −0.04), to within 0.01 eV. Here k is in the reciprocal axes of the conventional cell."]}, "run_times": {"this_calculation": ["The learned potential PET-MAD, first guess at the structure, which DFT may not use (32 atoms): 13 s on 4 vCPUs (AMD EPYC).", "VASP, vdW-DF3-opt2 single point, 2 runs (32 atoms): 3.8 min (9 k-points, spin-polarised, light settings) and 5.5 min (24 k-points) on 32 vCPUs (AMD EPYC).", "The learned potential PET-OMat, finite-difference Hessian to precondition DFT's relaxation (32 atoms): 14 s on 4 vCPUs (Intel Xeon).", "VASP, vdW-DF3-opt2 relaxation (32 atoms, 9 k-points, 4 steps): 9.8 min on 32 vCPUs (AMD EPYC).", "VASP, vdW-DF3-opt2 single point with band energies (32 atoms, 12 k-points, bands at 78 k-points): 39 min on 32 vCPUs (AMD EPYC).", "Together these used 31 vCPU-hours."]}}